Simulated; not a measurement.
{"fragment": "cyclo[C(CHCH2)CH(O)CHCHCHCH]", "formula": "C8H8O", "face": "Ru(10-15)", "about": "Part of a network of reactions for the thermal atomic layer deposition of Ru on itself. The slab was cut from the crystal at rev-vdW-DF2's lattice (a = 2.711, c = 4.276 Å), and is 7.2 Å thick, with its lowest 50% of atoms held. It has narrow (0001) terraces, between steps of both close-packed sorts. In rev-vdW-DF2's tests of this slab with Cl, CO and an adatom, a finer k-mesh than the energies' moved an energy of adsorption by up to 0.01 eV (0.6%), a wider cell (where the site was the same) by 0.01 eV (0.6%), and more held layers by 0.13 eV (7.0%), where the percentages are of those energies' mean size.", "method": "Plane-wave PAW DFT. rev-vdW-DF2 made the structures and vibrations, from starts that learned potentials proposed, and r²SCAN+rVV10, optB88-vdW and RPBE are single points on those structures. optB88-vdW is close kin to rev-vdW-DF2, so their agreement shows little, and RPBE has no dispersion, so it binds large fragments too weakly. A star marks what is adsorbed. Each fragment is alone in its cell on a clean face, where a film that grows is crowded and rough. Energies are electronic, with no zero-point energy unless they say so. The slab is Ru80, with its lowest 40 atoms held, in a cell of 1.35 nm² by 22.5 Å, with a dipole correction. Its k-mesh is 2×2 shifted for structures and 3×3 for energies, which are extrapolated from a Gaussian smearing of 0.2 eV. Each energy had a search for lower electronic states. rev-vdW-DF2's also tested for a magnet, and the other methods have spin only where it found one. Free molecules and solids were relaxed in rev-vdW-DF2 too, in cells and meshes of their own, and each method has one cutoff for them and the slab. Atoms count as bonded within 1.22 times the sum of their covalent radii plus 0.1 Å, and hollows of different stacking aren't told apart. Wavenumbers are with the slab held still, so by the reduced mass the stretch of a bond to one of its atoms is too low, by up to about half where that atom is much the lighter.", "search": "The learned potential PET-MAD relaxed 112 starts, which were made by docking it at random sites. It then tried 96 changes to the lowest. Another learned potential relaxed 144 more starts. DFT relaxed 5 of the proposed structures.", "known_errors": ["Against 9 binding energies of H, O and small molecules on Ru, Rh and Ir, derived from measurements, the mean absolute error was 0.33 eV (29% of the mean size) in rev-vdW-DF2, 0.49 (43%) in r²SCAN+rVV10, 0.33 (29%) in optB88-vdW and 0.29 (25%) in RPBE. In rev-vdW-DF2, all of them were too strong. RPBE's error is mostly that of NH₃ and two alkanes, which it binds too weakly or not at all. In rev-vdW-DF2, 7 differences between them of over 0.2 eV (0.61 on average) were 25% off, and 100% had the right sign. So rev-vdW-DF2 missed our pass mark (0.2 eV and 25%, with differences under 50% off and 85% right in sign). Trends between faces are barely tested. No measured case had a halogen, a precursor or a large ligand, or was on Mo or a compound.", "A random 75 early fragments were searched again, about three times as hard and from another seed. In rev-vdW-DF2 that found a state over 0.1 eV lower (3% of a mean formation energy) in 6 of them, by at most 0.8 eV. The larger ones among them had had about 50 to 65 starts on PET-MAD, where later ones have 112."], "first_starts_that_became_something_else_on_PET-MAD": {"cyclo[C(CHCH2)C(O)CHCHCHCH]* + H*": 19, "cyclo[C(CHCH2)CH(O)CCHCHCH]* + H*": 2, "CH2CHCCHCHCHCHCHO*": 2, "cyclo[C(CHCH2)CCHCHCHCH(O)]* + H*": 2, "others": 15}, "formation_energy_eV": {"reaction": "8 CH4(g) + H2O(g) → cyclo[C(CHCH2)CH(O)CHCHCHCH]* + 13 H2(g)", "rev-vdW-DF2": 5.8, "r²SCAN+rVV10": 6.56, "optB88-vdW": 5.8, "RPBE": 9.06, "range": "3.26 eV, 48% of their mean size (0.76 eV without RPBE)", "signs": "agree"}, "in_rev-vdW-DF2": {"bonded": "C to 1 Ru (×7); O to 1 Ru", "bonds_to_the_slab_Å": {"C1–Ru(s)": [2.16], "C4–Ru(s)": [2.51], "C6–Ru(s)": [2.13], "C7–Ru(s)": [2.19], "C9–Ru(s)": [2.38], "C11–Ru(s)": [2.18], "C13–Ru(s)": [2.24], "O17–Ru(s)": [2.03]}, "own_bonds_Å": {"C1–C4": 1.43, "C4–C6": 1.45, "C6–C7": 1.44, "C7–C9": 1.45, "C9–C11": 1.42, "C11–C13": 1.42, "C6–C15": 1.54, "C13–C15": 1.52, "C15–O17": 1.42}, "bader_charge_e": -0.87, "bader_charges_e": {"C1": -0.16, "C4": -0.09, "C6": -0.11, "C7": -0.11, "C9": -0.08, "C11": -0.1, "C13": -0.12, "C15": 0.54, "O17": -0.97}, "work_function_eV": {"clean": 4.87, "with_it": 4.35}, "d_band_centre_of_the_bonded_atoms_when_clean_eV": -1.38, "largest_move_of_a_slab_atom_Å": 0.11, "wavenumbers_cm-1": "70 81 97 208 260 274 294 339 376 398 424 461 482 514 549 555 642 650 736 759 775 819 855 868 891 911 945 961 966 1021 1091 1105 1135 1196 1241 1242 1254 1321 1376 1395 1417 1439 1444 2808 2997 3028 3040 3049 3054 3073 3089", "poses_and_their_eV_above_it_on_the_structures_mesh": [["C to 1 Ru (×7); O to 1 Ru", 0.0], ["C to 1 Ru (×6); C to 2 Ru; O to 2 Ru", 0.1], ["C to 2 Ru; C to 1 Ru (×6); O to 1 Ru", 0.15], ["C to 1 Ru (×7); O to 2 Ru", 0.19], ["C to 2 Ru (×2); C to 1 Ru (×5); O to 2 Ru", 0.48]], "structure_Å": "C1 0.00 0.00 2.06; H2 0.31 0.94 2.52; H3 -1.02 -0.31 2.30; C4 1.02 -1.00 1.92; H5 2.06 -0.66 2.00; C6 0.86 -2.44 1.89; C7 -0.44 -3.04 1.80; H8 -1.34 -2.43 1.95; C9 -0.60 -4.47 1.82; H10 -1.61 -4.88 1.83; C11 0.50 -5.33 2.10; H12 0.33 -6.36 2.41; C13 1.80 -4.80 1.88; H14 2.66 -5.44 2.07; C15 2.12 -3.31 2.01; H16 2.58 -3.14 3.01; O17 3.10 -2.94 1.05; Ru(s) 0.19 0.29 -0.07; Ru(s) 0.31 -2.42 -0.16; Ru(s) 0.72 -5.10 -0.05; Ru(s) 2.69 -3.47 -0.87"}, "run_times": ["a search for a fragment's poses with the learned potential PET-MAD (97 atoms): 882 s on 16 vCPUs (Intel Xeon).", "relaxations with a learned potential, and not DFT (97 atoms): 18 s on one shared H100.", "rev-vdW-DF2 relaxation of a slab, 6 runs (80 to 97 atoms): 45 to 558 s each on 16 vCPUs (AMD EPYC, Intel Xeon).", "rev-vdW-DF2 single point on a slab, with a search for lower electronic states, 4 runs (80 to 97 atoms): 29 to 1,262 s each on 16 vCPUs (AMD EPYC, Intel Xeon).", "r²SCAN+rVV10 single point on a slab, with a search for lower electronic states, 2 runs (80 to 97 atoms): 156 to 243 s each on 16 vCPUs (AMD EPYC).", "optB88-vdW single point on a slab, with a search for lower electronic states, 2 runs (80 to 97 atoms): 54 to 93 s each on 16 vCPUs (AMD EPYC).", "RPBE single point on a slab, with a search for lower electronic states, 2 runs (80 to 97 atoms): 37 to 68 s each on 16 vCPUs (AMD EPYC, Intel Xeon).", "rev-vdW-DF2 force constants of an adsorbate by finite differences in the DFT code, 3 runs (97 atoms): 778 to 2,448 s each on 16 vCPUs (AMD EPYC, Intel Xeon)."]}